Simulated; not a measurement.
{"formula": "HgZnSeS", "space_group": "R3m", "property": "electric field gradients and quadrupole couplings", "method": {"name": "r²SCAN+rVV10", "program": "dft", "known_error": "These runs use's own PAW data, which differ from the ground state's."}, "notes": ["The gradients are for atoms at rest. Vzz is the tensor's principal value of largest size. A coupling is the size of eQVzz/h, for the isotope's tabulated quadrupole moment Q (Stone, IAEA, INDC(NDS)-0833, 2021).", "Spin–orbit coupling is left out, which can move the gradients at and beside Hg. In our tests it moved some heavy elements' by next to nothing, and Bi's in Bi₂Se₃ by over half.", "We haven't compared a gradient at Hg with measurement, so the known error doesn't cover it.", "The remaining notes are on the crystal's structure and ground state.", "Without spin–orbit coupling, a narrow gap in r²SCAN+rVV10 of a compound of Sb, Te, Hg or Tl can be too wide as well as too narrow."], "values": {"sites": {"Hg": {"Vzz_1e21_V_per_m2": -2.11, "asymmetry": 0.0, "Vzz_axis": "along c (towards a neighbouring Se)", "isotope": "201Hg", "quadrupole_coupling_size_MHz": 19.7, "highest_NQR_line_MHz": 9.86}, "Zn": {"Vzz_1e21_V_per_m2": -1.48, "asymmetry": 0.0, "isotope": "67Zn", "quadrupole_coupling_size_MHz": 4.36, "highest_NQR_line_MHz": 1.31}, "Se": {"Vzz_1e21_V_per_m2": 6.05, "asymmetry": 0.0}, "S": {"Vzz_1e21_V_per_m2": -0.55, "asymmetry": 0.0, "isotope": "33S", "quadrupole_coupling_size_MHz": 0.926, "highest_NQR_line_MHz": 0.463}}}, "structure": {"cell": {"a": 4.069, "c": 20.016}, "sites": [["Hg", "3a", 0, 0, 0], ["Zn", "3a", 0, 0, 0.4971], ["Se", "3a", 0, 0, 0.8687], ["S", "3a", 0, 0, 0.3819]], "relaxed_in": "r²SCAN+rVV10", "starting_structure": "a calculated one from the Alexandria database"}, "ground_state": {"method": "r²SCAN+rVV10", "program": "dft", "energy_above_hull_meV_per_atom": 84, "magnetic_order": "none"}, "run_times": {"this_property": ["r²SCAN+rVV10 single point with electric field gradients (4 atoms, 500 k-points): 18 s on 4 vCPUs (Intel Xeon)."]}}